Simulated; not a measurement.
{"material": "amorphous Al₀.₈Ca₀.₂O₁.₄ on monolayer WSe₂", "family": "amorphous insulators on monolayer channels", "design": {"channel": "WSe2", "host": "Al", "guest": "Ca", "share": 0.2, "nitrogen": 0}, "what": "one periodic stack of amorphous Al₀.₈Ca₀.₂O₁.₄ and monolayer WSe₂, with two interfaces", "formula": "Al48Ca12W12H8O88Se24", "method": "A stack is periodic, with one perfect trigonal prismatic sheet of 12 formula units between the two faces of a film of the insulator. The film was melted and quenched alone by the learned potential PET-MAD, with every mass set to 25 u, and four hydrogens on each face, which extra anions balance (two H₂O in an oxide). Restraints kept it within 21 Å, the anions apart, and each hydrogen on an anion near its face. That potential, with D3's dispersion, laid the sheet on the film and set the stack's height. Then r²SCAN+rVV10 relaxed its atoms for up to about eight steps at Γ, and r²SCAN at one other k-point lined up the sheet and the film's middle by the potentials at their atoms. The insulator's edges are medians over 6 cells of the glass alone, which PET-MAD quenched and r²SCAN relaxed. They are from PBE0 with 1/ε∞ of exact exchange, in one snapshot of PET-MAD's zero-point and 300 K vibrations. The sheet is cut from the 2H crystal, as r²SCAN+rVV10 relaxes that. Its edges are the free sheet's in HSE06, each moved as spin–orbit coupling moves r²SCAN's. The code is our DFT code, but for the crystal, the spin–orbit shifts and the glass's ε∞, which are VASP's.", "check_against_measurements": {"summary": "This method failed its check, against 20 barriers for holes by photoemission on MoS₂ and WS₂ of one or more layers. A change of insulator was 1.31 eV off (root mean square), where 0.5 was allowed and predicting no change gives 1.28. The values were 1.0 eV off, and the worst, one each of TiO₂ and ZnO, 2.5 eV. Three changes of channel on silica were 0.95 eV off, against 0.57. Six conduction edges by internal photoemission were from 0.4 eV too low to 1.4 eV too high. These figures are from before hydrogen was tethered to the anions in the melt. The channel's gap, which the barrier for electrons subtracts, is unchecked, as are the density, the permittivity and the bonds.", "properties": {}}, "caveats": ["The barriers rest on the dipoles of the film's faces, which the potential and the assumed amount of hydrogen set, and the standard errors leave that out. The potential feels no long-range field, and nothing keeps a film unpolarised. So a stack's barriers are for the film's middle, between faces whose own can differ by 2 eV. An insulator that is grown on a sheet may meet it quite differently, and its screening of the sheet's gap isn't included.", "A stack has a gap if r²SCAN gives it over 0.3 eV at its one k-point. The others are averaged in, and the mean is unsound if they are the majority.", "By our own rule, a cell is partly crystallised if its cations' strongest Bragg peak is over half a perfect crystal's. Glassy ones have 0.15 to 0.4 of it, and some lie between.", "The hybrid's gaps of these glasses can miss those of real films by about 2 eV either way. Silica's is 9.9 eV against a measured 8.9 (Afanas'ev and Stesmans, 2000).", "The quick quench leaves defects in some films, such as molecules of water, or silicon with under four anions."], "this_stack": {"electron_barrier_ev": 2.18, "hole_barrier_ev": 3.045, "r2scan_gap_at_one_k_point_ev": 2.268}, "mean_of_all_stacks": {"electron_barrier_ev": 1.99, "hole_barrier_ev": 3.234, "percent_with_a_gap": 100.0}, "partly_crystallised": false, "strongest_bragg_peak_of_the_cations": 0.245, "closest_pair_across_without_hydrogen": {"atoms": "Se–O", "angstrom": 2.92}, "hydrogens_on_no_anion": 0, "oxygens_with_two_or_more_hydrogens": 0, "quench_ps": 14.7, "structure_from_learned_potential": {"lattice_angstrom": [[11.424, 0.0, 0.0], [-5.712, 9.894, 0.0], [0.0, 0.0, 25.727]], "sites_fractional": [["W", 0.1862, 0.6713, 0.0582], ["Se", 0.8538, 0.3384, 0.9922], ["Se", 0.8524, 0.3405, 0.1208], ["W", 0.3534, 0.004, 0.0583], ["Se", 0.0212, 0.6718, 0.9924], ["Se", 0.0188, 0.6711, 0.1224], ["W", 0.1856, 0.1701, 0.0591], ["Se", 0.8525, 0.8378, 0.9932], ["Se", 0.856, 0.8389, 0.1216], ["W", 0.3516, 0.5037, 0.0594], ["Se", 0.0205, 0.1712, 0.9938], ["Se", 0.019, 0.1719, 0.1228], ["W", 0.5195, 0.8395, 0.0593], ["Se", 0.188, 0.5049, 0.9935], ["Se", 0.1849, 0.5044, 0.1233], ["W", 0.5203, 0.3373, 0.0583], ["Se", 0.1875, 0.0056, 0.9934], ["Se", 0.1864, 0.0027, 0.1224], ["W", 0.6875, 0.6713, 0.0583], ["Se", 0.3511, 0.3359, 0.9954], ["Se", 0.3538, 0.337, 0.1234], ["W", 0.8532, 0.0047, 0.0581], ["Se", 0.5192, 0.6725, 0.9957], ["Se", 0.5201, 0.6716, 0.1233], ["W", 0.6866, 0.1713, 0.0573], ["Se", 0.3538, 0.8379, 0.9937], ["Se", 0.3518, 0.8375, 0.1235], ["W", 0.8534, 0.5064, 0.0568], ["Se", 0.5193, 0.1705, 0.9931], ["Se", 0.5209, 0.1709, 0.1225], ["W", 0.0205, 0.8375, 0.0572], ["Se", 0.685, 0.5046, 0.9932], ["Se", 0.6871, 0.5045, 0.1228], ["W", 0.0202, 0.339, 0.0577], ["Se", 0.686, 0.0032, 0.9938], ["Se", 0.6876, 0.0064, 0.1231], ["O", 0.1371, 0.4335, 0.3272], ["O", 0.2936, 0.6286, 0.26], ["O", 0.9105, 0.6976, 0.2876], ["Al", 0.4398, 0.7424, 0.401], ["O", 0.8993, 0.7648, 0.7626], ["Al", 0.4249, 0.9618, 0.3885], ["O", 0.7202, 0.0337, 0.6665], ["O", 0.0743, 0.0209, 0.8141], ["O", 0.4909, 0.8507, 0.7387], ["Al", 0.032, 0.6229, 0.5317], ["O", 0.2825, 0.5915, 0.4133], ["O", 0.6742, 0.1647, 0.2852], ["O", 0.5983, 0.1115, 0.4017], ["O", 0.6533, 0.5997, 0.5745], ["O", 0.7345, 0.7995, 0.2308], ["Al", 0.5081, 0.0668, 0.2657], ["Al", 0.266, 0.9444, 0.6629], ["O", 0.2501, 0.3382, 0.2481], ["Al", 0.6114, 0.1252, 0.8294], ["O", 0.8136, 0.2033, 0.4795], ["O", 0.447, 0.3677, 0.8004], ["O", 0.4859, 0.7449, 0.5697], ["O", 0.7324, 0.3689, 0.453], ["O", 0.8054, 0.8743, 0.3241], ["O", 0.1133, 0.6813, 0.3492], ["O", 0.6649, 0.0469, 0.8729], ["O", 0.1564, 0.258, 0.7706], ["Al", 0.4957, 0.7027, 0.755], ["O", 0.2184, 0.842, 0.2687], ["Ca", 0.2793, 0.4877, 0.5854], ["O", 0.7801, 0.0264, 0.3988], ["Al", 0.7658, 0.5154, 0.3235], ["O", 0.3266, 0.0317, 0.5334], ["O", 0.5839, 0.0775, 0.5307], ["Al", 0.2757, 0.0302, 0.2849], ["O", 0.3313, 0.57, 0.7433], ["O", 0.7042, 0.2712, 0.6995], ["Al", 0.7548, 0.438, 0.6988], ["O", 0.9928, 0.1588, 0.2943], ["O", 0.0574, 0.4938, 0.7664], ["O", 0.6603, 0.589, 0.3153], ["O", 0.251, 0.7421, 0.7951], ["O", 0.9321, 0.5313, 0.6884], ["Al", 0.7645, 0.8716, 0.389], ["Al", 0.6141, 0.6132, 0.6529], ["Al", 0.0509, 0.1888, 0.7169], ["Al", 0.7306, 0.6483, 0.7726], ["Al", 0.7084, 0.4789, 0.5871], ["O", 0.4123, 0.1342, 0.2399], ["Al", 0.3239, 0.0842, 0.4667], ["O", 0.9442, 0.0529, 0.6143], ["Ca", 0.7987, 0.0889, 0.5522], ["O", 0.8652, 0.3166, 0.3367], ["Ca", 0.4713, 0.3366, 0.2792], ["Al", 0.0489, 0.6285, 0.6314], ["O", 0.1742, 0.003, 0.623], ["O", 0.4443, 0.0356, 0.812], ["Al", 0.0613, 0.6944, 0.2865], ["O", 0.12, 0.5171, 0.6417], ["O", 0.7764, 0.8916, 0.8106], ["Al", 0.6831, 0.221, 0.3502], ["O", 0.6923, 0.5103, 0.6559], ["Al", 0.994, 0.271, 0.3404], ["Al", 0.3695, 0.448, 0.8446], ["Al", 0.1624, 0.9238, 0.5613], ["Al", 0.147, 0.1771, 0.2755], ["O", 0.9722, 0.1007, 0.4927], ["Al", 0.1514, 0.2154, 0.5021], ["O", 0.0078, 0.529, 0.2553], ["O", 0.6258, 0.3413, 0.3545], ["O", 0.158, 0.5766, 0.5216], ["O", 0.8767, 0.2474, 0.2252], ["O", 0.0421, 0.9098, 0.5195], ["Al", 0.2263, 0.575, 0.7923], ["O", 0.2482, 0.2558, 0.8682], ["Al", 0.7631, 0.1639, 0.7119], ["Al", 0.8975, 0.1465, 0.4396], ["Al", 0.0269, 0.4451, 0.699], ["O", 0.493, 0.652, 0.8209], ["Al", 0.4923, 0.129, 0.5719], ["O", 0.2296, 0.1614, 0.4584], ["O", 0.3982, 0.486, 0.3288], ["O", 0.4115, 0.0341, 0.3259], ["O", 0.7404, 0.131, 0.781], ["Al", 0.0956, 0.1818, 0.8309], ["O", 0.2804, 0.953, 0.4223], ["O", 0.0391, 0.2431, 0.401], ["O", 0.6704, 0.2992, 0.8367], ["O", 0.4403, 0.5289, 0.6468], ["Ca", 0.9106, 0.3405, 0.8252], ["Al", 0.8415, 0.35, 0.2662], ["O", 0.944, 0.1698, 0.8471], ["O", 0.2579, 0.1627, 0.3208], ["O", 0.1785, 0.2279, 0.6726], ["O", 0.7164, 0.4871, 0.7579], ["O", 0.616, 0.6589, 0.7284], ["Al", 0.1213, 0.1277, 0.617], ["O", 0.6981, 0.7954, 0.6377], ["O", 0.5859, 0.7271, 0.3926], ["Al", 0.5853, 0.3528, 0.4219], ["Ca", 0.3898, 0.8439, 0.5223], ["O", 0.2971, 0.972, 0.7306], ["O", 0.1944, 0.2408, 0.5671], ["Al", 0.8893, 0.4998, 0.4329], ["O", 0.9492, 0.2658, 0.7063], ["Ca", 0.3035, 0.1188, 0.7952], ["Ca", 0.7621, 0.0104, 0.267], ["O", 0.0288, 0.472, 0.4236], ["O", 0.4997, 0.9181, 0.2461], ["O", 0.407, 0.8135, 0.3465], ["Al", 0.7876, 0.7458, 0.2853], ["O", 0.7584, 0.8758, 0.5285], ["O", 0.8742, 0.8516, 0.4312], ["Ca", 0.0641, 0.7132, 0.7498], ["Al", 0.6167, 0.4069, 0.8138], ["O", 0.4181, 0.001, 0.625], ["Al", 0.6415, 0.7466, 0.5664], ["Al", 0.925, 0.9232, 0.7791], ["Ca", 0.2697, 0.3159, 0.3965], ["Ca", 0.039, 0.7983, 0.4112], ["Al", 0.6487, 0.1812, 0.4696], ["Al", 0.1645, 0.4963, 0.4656], ["O", 0.5105, 0.4504, 0.4144], ["O", 0.6948, 0.5793, 0.8386], ["Al", 0.1415, 0.5565, 0.3705], ["O", 0.8546, 0.5728, 0.3809], ["Ca", 0.5068, 0.8605, 0.648], ["Al", 0.7784, 0.0356, 0.8322], ["Al", 0.3776, 0.8963, 0.7688], ["Al", 0.5449, 0.5688, 0.3656], ["O", 0.9019, 0.549, 0.5822], ["Al", 0.3559, 0.7956, 0.2795], ["O", 0.2294, 0.4743, 0.8427], ["O", 0.4851, 0.4908, 0.8963], ["O", 0.1402, 0.7608, 0.5723], ["Al", 0.8234, 0.9594, 0.6605], ["O", 0.4536, 0.8656, 0.4425], ["O", 0.2115, 0.3828, 0.4836], ["O", 0.7415, 0.424, 0.2657], ["O", 0.4941, 0.2085, 0.4617], ["Al", 0.9074, 0.9185, 0.4943], ["O", 0.1499, 0.7705, 0.6708], ["O", 0.9666, 0.6385, 0.4747], ["Al", 0.2789, 0.4808, 0.2844], ["Ca", 0.3554, 0.4001, 0.7154], ["O", 0.9278, 0.0104, 0.7197], ["O", 0.5975, 0.305, 0.5786], ["O", 0.1277, 0.0234, 0.2463], ["H", 0.0937, 0.5316, 0.2488], ["H", 0.6901, 0.7479, 0.2005], ["H", 0.1251, 0.001, 0.21], ["H", 0.9663, 0.2804, 0.2132], ["H", 0.2526, 0.2489, 0.9057], ["H", 0.5575, 0.7131, 0.8459], ["H", 0.6329, 0.579, 0.8658], ["H", 0.48, 0.5451, 0.9239]]}, "structure_after_r2scan": {"lattice_angstrom": [[11.424, 0.0, 0.0], [-5.712, 9.894, 0.0], [0.0, 0.0, 25.727]], "sites_fractional": [["W", 0.2413, 0.6842, 0.0576], ["Se", 0.9075, 0.3513, 0.9918], ["Se", 0.9082, 0.3552, 0.1206], ["W", 0.4077, 0.0176, 0.0586], ["Se", 0.0757, 0.6858, 0.9921], ["Se", 0.0739, 0.684, 0.1222], ["W", 0.2399, 0.1825, 0.06], ["Se", 0.9074, 0.8514, 0.993], ["Se", 0.9099, 0.8513, 0.1227], ["W", 0.4053, 0.5154, 0.0588], ["Se", 0.0745, 0.1833, 0.9941], ["Se", 0.0722, 0.1852, 0.1236], ["W", 0.5739, 0.8535, 0.0587], ["Se", 0.2421, 0.5177, 0.9926], ["Se", 0.2394, 0.5175, 0.1233], ["W", 0.5747, 0.3507, 0.059], ["Se", 0.2422, 0.0195, 0.9935], ["Se", 0.2407, 0.0152, 0.1239], ["W", 0.7419, 0.6842, 0.0582], ["Se", 0.4052, 0.3467, 0.9954], ["Se", 0.4079, 0.3503, 0.1246], ["W", 0.9063, 0.0171, 0.0585], ["Se", 0.5742, 0.6864, 0.9951], ["Se", 0.5728, 0.6839, 0.1223], ["W", 0.7414, 0.1844, 0.0575], ["Se", 0.4083, 0.8523, 0.993], ["Se", 0.4056, 0.8499, 0.1235], ["W", 0.9071, 0.5196, 0.0564], ["Se", 0.5739, 0.1844, 0.9933], ["Se", 0.5761, 0.1839, 0.1236], ["W", 0.0753, 0.8516, 0.0574], ["Se", 0.7378, 0.5171, 0.9925], ["Se", 0.7426, 0.5186, 0.1233], ["W", 0.0749, 0.3525, 0.0574], ["Se", 0.7409, 0.0173, 0.9931], ["Se", 0.7408, 0.0191, 0.1236], ["O", 0.1277, 0.4298, 0.3272], ["O", 0.284, 0.626, 0.2599], ["O", 0.9027, 0.6955, 0.2873], ["Al", 0.4284, 0.7396, 0.4012], ["O", 0.8845, 0.7605, 0.7627], ["Al", 0.4129, 0.9588, 0.388], ["O", 0.708, 0.0315, 0.6675], ["O", 0.0614, 0.0158, 0.8144], ["O", 0.4758, 0.8467, 0.7371], ["Al", 0.0187, 0.6216, 0.5317], ["O", 0.2712, 0.5879, 0.4134], ["O", 0.6633, 0.1633, 0.2851], ["O", 0.5865, 0.1082, 0.4013], ["O", 0.6403, 0.5968, 0.5747], ["O", 0.7438, 0.8086, 0.2289], ["Al", 0.4986, 0.0636, 0.2648], ["Al", 0.2519, 0.9404, 0.6633], ["O", 0.2387, 0.335, 0.2468], ["Al", 0.5989, 0.1226, 0.8309], ["O", 0.8003, 0.1988, 0.4791], ["O", 0.4327, 0.3647, 0.8019], ["O", 0.474, 0.744, 0.57], ["O", 0.7212, 0.3667, 0.453], ["O", 0.794, 0.8698, 0.3245], ["O", 0.1035, 0.6781, 0.3487], ["O", 0.6536, 0.0452, 0.8745], ["O", 0.1438, 0.2527, 0.7709], ["Al", 0.4798, 0.6985, 0.7539], ["O", 0.2082, 0.8377, 0.2674], ["Ca", 0.2653, 0.4824, 0.586], ["O", 0.7687, 0.023, 0.3983], ["Al", 0.7546, 0.5123, 0.3228], ["O", 0.3137, 0.0294, 0.5331], ["O", 0.5711, 0.0753, 0.5307], ["Al", 0.2651, 0.0256, 0.2829], ["O", 0.3157, 0.5648, 0.7428], ["O", 0.6897, 0.2678, 0.7009], ["Al", 0.7408, 0.4349, 0.6997], ["O", 0.9829, 0.1559, 0.2941], ["O", 0.0434, 0.4916, 0.7668], ["O", 0.651, 0.588, 0.3142], ["O", 0.2379, 0.7391, 0.7948], ["O", 0.9178, 0.5275, 0.6889], ["Al", 0.7527, 0.868, 0.3892], ["Al", 0.6002, 0.6093, 0.6528], ["Al", 0.0373, 0.1855, 0.7173], ["Al", 0.7154, 0.6454, 0.7729], ["Al", 0.695, 0.4762, 0.5875], ["O", 0.4031, 0.1297, 0.2382], ["Al", 0.3117, 0.0822, 0.4662], ["O", 0.9299, 0.0494, 0.6143], ["Ca", 0.786, 0.0864, 0.5518], ["O", 0.8546, 0.3129, 0.3367], ["Ca", 0.4606, 0.3318, 0.2781], ["Al", 0.0349, 0.625, 0.6318], ["O", 0.1612, 0.0006, 0.6236], ["O", 0.4326, 0.0308, 0.8124], ["Al", 0.0521, 0.69, 0.2857], ["O", 0.1045, 0.5123, 0.6417], ["O", 0.7635, 0.8886, 0.8111], ["Al", 0.672, 0.2182, 0.3501], ["O", 0.6791, 0.5073, 0.6563], ["Al", 0.9836, 0.2678, 0.3401], ["Al", 0.3521, 0.4415, 0.8451], ["Al", 0.1503, 0.9222, 0.5618], ["Al", 0.1363, 0.1739, 0.2742], ["O", 0.9593, 0.0974, 0.4925], ["Al", 0.1387, 0.2123, 0.5018], ["O", 0.996, 0.5232, 0.2552], ["O", 0.6147, 0.3388, 0.3544], ["O", 0.1446, 0.5748, 0.5216], ["O", 0.8628, 0.2408, 0.2251], ["O", 0.0292, 0.9087, 0.5207], ["Al", 0.2128, 0.5719, 0.7922], ["O", 0.2342, 0.2522, 0.8692], ["Al", 0.7492, 0.1606, 0.7132], ["Al", 0.8856, 0.1434, 0.4392], ["Al", 0.0133, 0.4421, 0.6996], ["O", 0.4768, 0.6549, 0.8204], ["Al", 0.4787, 0.1264, 0.5716], ["O", 0.2181, 0.1601, 0.4579], ["O", 0.3877, 0.4824, 0.328], ["O", 0.4002, 0.0303, 0.3248], ["O", 0.7271, 0.1271, 0.7821], ["Al", 0.0823, 0.1765, 0.8311], ["O", 0.2687, 0.9508, 0.4218], ["O", 0.0278, 0.2396, 0.4009], ["O", 0.6566, 0.2964, 0.8379], ["O", 0.4264, 0.5244, 0.6465], ["Ca", 0.9014, 0.3382, 0.8266], ["Al", 0.8288, 0.3445, 0.2658], ["O", 0.9315, 0.1657, 0.8476], ["O", 0.25, 0.1606, 0.3184], ["O", 0.1626, 0.2277, 0.6719], ["O", 0.7015, 0.4841, 0.7586], ["O", 0.6007, 0.6545, 0.7283], ["Al", 0.1069, 0.1245, 0.617], ["O", 0.6849, 0.7923, 0.638], ["O", 0.5745, 0.7242, 0.3921], ["Al", 0.5743, 0.351, 0.4219], ["Ca", 0.3761, 0.8399, 0.5221], ["O", 0.285, 0.9697, 0.7307], ["O", 0.1818, 0.2356, 0.5668], ["Al", 0.878, 0.498, 0.4325], ["O", 0.9354, 0.2629, 0.7078], ["Ca", 0.2909, 0.1131, 0.7971], ["Ca", 0.7516, 0.0068, 0.2679], ["O", 0.0175, 0.4702, 0.4233], ["O", 0.4928, 0.9148, 0.2471], ["O", 0.3956, 0.8103, 0.3466], ["Al", 0.7812, 0.7451, 0.2848], ["O", 0.7456, 0.873, 0.5284], ["O", 0.8622, 0.848, 0.4316], ["Ca", 0.0497, 0.7093, 0.7506], ["Al", 0.6032, 0.4043, 0.8147], ["O", 0.4036, 0.9978, 0.6247], ["Al", 0.6288, 0.744, 0.5665], ["Al", 0.9114, 0.919, 0.7797], ["Ca", 0.2588, 0.3145, 0.3957], ["Ca", 0.0267, 0.795, 0.4092], ["Al", 0.6358, 0.1777, 0.4693], ["Al", 0.1522, 0.4943, 0.4658], ["O", 0.5006, 0.4493, 0.4137], ["O", 0.6779, 0.5773, 0.839], ["Al", 0.1311, 0.5531, 0.3701], ["O", 0.8428, 0.5698, 0.3804], ["Ca", 0.4956, 0.8612, 0.6474], ["Al", 0.7654, 0.0322, 0.8335], ["Al", 0.3649, 0.8929, 0.7688], ["Al", 0.5347, 0.5667, 0.3644], ["O", 0.8884, 0.5466, 0.5824], ["Al", 0.3465, 0.7926, 0.2793], ["O", 0.2132, 0.4688, 0.8421], ["O", 0.4675, 0.495, 0.897], ["O", 0.127, 0.7586, 0.5726], ["Al", 0.8103, 0.9563, 0.6609], ["O", 0.4415, 0.8628, 0.4425], ["O", 0.1978, 0.3801, 0.4845], ["O", 0.7304, 0.4206, 0.2654], ["O", 0.4823, 0.2059, 0.4614], ["Al", 0.8949, 0.9154, 0.4945], ["O", 0.1349, 0.7669, 0.6714], ["O", 0.9552, 0.6372, 0.4742], ["Al", 0.2686, 0.4773, 0.2834], ["Ca", 0.3418, 0.3951, 0.7151], ["O", 0.9151, 0.0069, 0.72], ["O", 0.5827, 0.3022, 0.5792], ["O", 0.1158, 0.0191, 0.2463], ["H", 0.0806, 0.5247, 0.2482], ["H", 0.6947, 0.7561, 0.1992], ["H", 0.0786, 0.9707, 0.2145], ["H", 0.955, 0.2729, 0.215], ["H", 0.2324, 0.2421, 0.9065], ["H", 0.5423, 0.7173, 0.8447], ["H", 0.6165, 0.5789, 0.8659], ["H", 0.4638, 0.5573, 0.9212]]}, "definitions": "The barrier for holes is the channel's valence edge less the insulator's, and that for electrons is the insulator's conduction edge less the channel's. By our own rule, the glass's valence edge passes over one filled level for every 20 anions, which in oxides usually puts it 0.2 to 0.7 eV under the highest, and with nitrogen can put it further. Its conduction edge passes over up to as many empty levels that are spread over fewer than ten atoms.", "run_times": ["r²SCAN and HSE06 on the channel in our DFT code, 2 runs (3 to 12 atoms): 24 to 45 s each on 16 vCPUs (AMD EPYC, Intel Xeon).", "melt, quench and vibrations of the glass with PET-MAD, 6 runs (120 atoms): 2,624 to 3,227 s each on 4 vCPUs (AMD EPYC).", "r²SCAN relaxation of the glass in our DFT code, 6 runs (120 atoms): 98 to 275 s each on 16 vCPUs (AMD EPYC).", "levels of the glass in our DFT code, once with HSE06 and twice with dielectric-dependent PBE0, 6 runs (120 atoms): 168 to 495 s each on 16 vCPUs (AMD EPYC, Intel Xeon).", "melt and quench of the film with PET-MAD, 16 runs (156 atoms): 1,001 to 3,223 s each on 4 vCPUs (AMD EPYC, Intel Xeon).", "relaxation of the sheet on the film with PET-MAD and D3, 16 runs (192 atoms): 408 to 915 s each on 4 vCPUs (AMD EPYC, Intel Xeon).", "r²SCAN+rVV10 relaxation of the stack in our DFT code, 16 runs (192 atoms): 63 to 142 s each on 16 vCPUs (AMD EPYC, Intel Xeon)."]}